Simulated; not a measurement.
{"formula": "PtPS4", "space_group": "P-1", "property": "surface energy and work function", "of": {"face": "(0 1 -1)", "termination": "S, with S at 0.27 Å and 2 S at 1.09 Å beneath it as cut"}, "method": {"name": "r²SCAN+rVV10 on a slab", "program": "dft", "known_error": "In our r²SCAN tests, work functions were 0.2 eV too low on average and up to 0.7 (37 faces of 16 crystals), and five elements' mean surface energies within 21% of measurement; compounds' are untested."}, "notes": ["The surface stress is rough: in our test on one face of a metal, it went from 0.8 to 1.9 N/m with the mesh and the thickness.", "Layers, chains or molecules can stay where the learned potential left them, with forces under the limit, so the outer atoms' moves are unsure.", "The cut breaks no bond between nearest neighbours.", "The slab is bare and stoichiometric. A learned potential (PET-OMat) chose its cut and starting positions, from which r²SCAN+rVV10 relaxed it. A reconstruction may have been missed, and no other thickness was tried.", "The values leave out spin–orbit coupling."], "caution": "The crystal's structure or ground state is in some doubt; see the notes after the results.", "values": {"surface_energy_J_per_m2": 0.13, "work_function_eV": 6.08, "tensile_surface_stress_averaged_over_directions_N_per_m": 0.1, "outer_atoms_move_out_from_slab_middle_A": {"S": -0.02}}, "structure": {"cell": {"a": 5.959, "b": 6.411, "c": 7.67, "alpha": 85.45, "beta": 95.14, "gamma": 82.87}, "sites": [["Pt", "1a", 0, 0, 0], ["Pt", "1h", 0.5, 0.5, 0.5], ["P", "2i", 0.324, 0.787, 0.7727], ["S", "2i", 0.1061, 0.064, 0.7223], ["S", "2i", 0.1904, 0.5434, 0.6551], ["S", "2i", 0.3268, 0.755, 1.0397], ["S", "2i", 0.378, 0.2335, 0.339]], "relaxed_in": "r²SCAN+rVV10", "starting_structure": "a calculated one from the Alexandria database", "slab": {"atoms": 36, "thickness_A": 14.0, "surface_cell": {"a": 5.96, "b": 10.38, "gamma": 90.6}}}, "ground_state": {"method": "r²SCAN+rVV10", "program": "dft", "energy_above_hull_meV_per_atom": 126, "magnetic_order": "none"}, "notes_on_the_results": {"notes": ["The remaining notes are on the crystal's structure and ground state.", "The crystal's relaxation moved far from the starting structure."]}, "run_times": {"this_property": ["The learned potential PET-OMat, first guess at the structure, which DFT may not use (12 atoms): 14 s on 4 vCPUs (AMD EPYC).", "The learned potential PET-OMat, screening and relaxations of candidate slabs, 3 runs (at most 112 atoms): from 26 s (1 face) to 6.5 min (13 faces) on 16 vCPUs, summing to 7.7 min.", "r²SCAN+rVV10 relaxation in a fixed cell, 3 runs (36 atoms, cell with vacuum): from 65 s (25 k-points, 6 steps) to 4.2 min (28 k-points, 7 steps) on 16 vCPUs (Intel Xeon), summing to 6.6 min.", "r²SCAN+rVV10 single point, 6 runs: from 32 s (12 atoms, 810 k-points) to 1.9 min (36 atoms, 56 k-points, cell with vacuum) on 16 vCPUs (Intel Xeon), summing to 7.3 min.", "Together these used 5.8 vCPU-hours.", "These runs were for 3 cuts of its faces together."]}}